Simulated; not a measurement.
{"formula": "AgVO(AsO4)", "space_group": "C2/c", "property": "electric field gradients and quadrupole couplings", "method": {"name": "r²SCAN+U (U = 1 eV on V)", "program": "dft", "known_error": "In our tests on 74 crystals, none a known magnet or with a U, 83 quadrupole couplings lay typically 10% from the measured ones, but small ones can be far off, and in four salts with nearly degenerate d orbitals Fe's Mössbauer splittings were mostly 1.6 to 3 times too large."}, "notes": ["The gradients are for atoms at rest. Vzz is the tensor's principal value of largest size. A coupling is the size of eQVzz/h, for the isotope's tabulated quadrupole moment Q (Stone, IAEA, INDC(NDS)-0833, 2021). A site's number counts its element's sites in the structure's order.", "The gradients are those of the magnetic state, whose order, uneven filling of the orbitals or slight distortion can give a site a gradient or an asymmetry that the structure's symmetry forbids. Where it makes a site's atoms differ, the largest is given. An NQR line leaves out the hyperfine field of that order, which would split it.", "The remaining notes are on the crystal's structure and ground state.", "r²SCAN+U can choose the wrong magnetic order, or give one to a crystal that really has none.", "A U can give moments to a compound with one d electron that really has none, as it does the metal SrVO₃, and VO₂, whose ions really pair."], "caution": "The crystal's structure or ground state is in some doubt; see the notes after the results.", "structure": {"cell": {"a": 6.691, "b": 8.902, "c": 7.015, "beta": 113.73}, "sites": [["Ag", "4e", 0, 0.3289, 0.25], ["V", "4a", 0, 0, 0], ["As", "4e", 0, 0.6864, 0.25], ["O", "4e", 0, 0.0547, 0.25], ["O", "8f", 0.1081, 0.2047, 0.6161], ["O", "8f", 0.1913, 0.4282, 0.9176]], "relaxed_in": "r²SCAN+U (U = 1 eV on V)", "starting_structure": "a calculated one from the Alexandria database"}, "values": {"sites": {"Ag": {"Vzz_1e21_V_per_m2": 6.39, "asymmetry": 0.39}, "V": {"Vzz_1e21_V_per_m2": -3.16, "asymmetry": 0.45, "isotope": "51V", "quadrupole_coupling_size_MHz": 3.97, "highest_NQR_line_MHz": 0.833}, "As": {"Vzz_1e21_V_per_m2": 1.94, "asymmetry": 0.38, "Vzz_axis": "at 81° to its shortest bond (to O)", "isotope": "75As", "quadrupole_coupling_size_MHz": 14.6, "highest_NQR_line_MHz": 7.48}, "O1": {"Vzz_1e21_V_per_m2": -1.45, "asymmetry": 0.54, "isotope": "17O", "quadrupole_coupling_size_MHz": 0.896, "highest_NQR_line_MHz": 0.256}, "O2": {"Vzz_1e21_V_per_m2": 12.5, "asymmetry": 0.24, "isotope": "17O", "quadrupole_coupling_size_MHz": 7.75, "highest_NQR_line_MHz": 2.3}, "O3": {"Vzz_1e21_V_per_m2": 13.4, "asymmetry": 0.12, "isotope": "17O", "quadrupole_coupling_size_MHz": 8.28, "highest_NQR_line_MHz": 2.48}}}, "ground_state": {"method": "r²SCAN+U", "program": "dft", "energy_above_hull_meV_per_atom": 14, "magnetic_order": "antiferromagnetic", "kind_of_order_is_decided_in_this_method": false}, "notes_on_the_results": {"notes": ["By Löwdin's projections, As's p orbital along the axis of Vzz holds 0.66 electrons, and the two across it 0.67 each on average. These counts move charge from anions to cations, so they compare only between sites with like neighbours, and to about 0.03 electron. In our tests an imbalance of under 0.2 electron followed the gradient poorly.", "The remaining notes are on the crystal's structure and ground state.", "The crystal lies 14 meV per atom above another structure of this formula, one built by analogy with a form of NaVAsO₅, in space group P2_1/c.", "The magnetic order is undecided, since the lowest states are too close to rank with confidence.", "The electrons with a U may settle in several states, and this is the lowest that a search found in this cell."]}, "run_times": {"this_property": ["r²SCAN+U single point with electric field gradients (32 atoms, 120 k-points, spin-polarised): 38 s on 16 vCPUs (AMD EPYC).", "r²SCAN+U single point (32 atoms, 120 k-points, spin-polarised): 84 s on 16 vCPUs (AMD EPYC).", "Together these used 33 vCPU-minutes."]}}